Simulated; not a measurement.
{"formula": "HfS2", "space_group": "P6_3/mmc", "property": "Bader charges", "method": {"name": "r²SCAN+rVV10, with Bader's analysis of the density", "program": "our DFT code", "known_error": "In our tests on over 100 crystals, our DFT code's and VASP's mean charges of an element differed by 0.01 e in the median, and by about 0.3 e at most, in perchlorates, where our DFT code's match a calculation with all the electrons."}, "notes": ["A Bader charge is not an oxidation state: in a salt it's usually smaller, and in an alloy it also counts how the atoms share the space.", "Our own script averages the atoms' charges, and gives any maximum of the density on a bond between two like atoms of a non-metal or metalloid to those atoms.", "The values leave out spin–orbit coupling.", "The remaining notes are on the crystal's structure and ground state.", "The gap in r²SCAN+rVV10 is typically 20 to 30% too narrow, by our tests."], "caution": "The crystal's structure or ground state is in some doubt; see the notes after the results.", "structure": {"cell": {"a": 3.63, "c": 12.9}, "sites": [["Hf", "2a", 0, 0, 0], ["S", "4f", "1/3", "2/3", 0.1114]], "relaxed_in": "r²SCAN+rVV10", "starting_structure": "a calculated one from the Alexandria database"}, "values": {"mean_charges_e": {"Hf": 2.24, "S": -1.12}, "mean_basin_volumes_Å3": {"Hf": 12.0, "S": 30.3}}, "ground_state": {"method": "r²SCAN+rVV10", "program": "our DFT code", "energy_above_hull_meV_per_atom": 26, "magnetic_order": "none"}, "notes_on_the_results": {"notes": ["The remaining notes are on the crystal's structure and ground state.", "The crystal lies 26 meV per atom above another structure of this formula, in space group P-3m1."]}, "run_times": {"this_property": ["Our DFT code, r²SCAN+rVV10 single point with Bader charges (6 atoms, 300 k-points): 6 s on 4 vCPUs (AMD EPYC)."]}}